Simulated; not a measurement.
{"formula": "Fe4Pt5Ga", "space_group": "P4/mmm", "property": "magnetocrystalline anisotropy and orbital moments", "method": {"name": "r²SCAN with spin–orbit coupling, in the projected form, by second variation, summed by tetrahedra", "program": "dft", "known_error": "On 20 ferromagnetic metals in our tests, given their measured structures and orders, it had the measured easy direction for 16 and the anisotropy constant within a factor of two for 10, but another order can reverse its sign. r²SCAN has no unique form for spins that can tilt. On 60 random magnets with small cells, in the DFT code but with smearing, older PAW data and coarser k-meshes, the spin–orbit part in its multicollinear form, which we trust less, differed from the projected form's by a median of 21%, and had the other sign for 6. In the projected form, second variation came within 10% of self-consistent runs for 56 of the 58 of those that had both."}, "notes": ["In the calculated order, spins are parallel out to 7.37 Å, and opposed in all of the Fe2–Fe2 pairs at 7.43 Å and in none of the Fe1–Fe1 pairs at 7.80 Å. An element's sites are numbered as they come in the structure. The real crystal's pattern can be another.", "With so heavy an element, second variation can be a third off a self-consistent result.", "The anisotropy is for 0 K, and includes the dipolar energy. We haven't tested the orbital moments against measurements.", "The remaining notes are on the crystal's structure and ground state.", "r²SCAN puts the magnetic metals Cr, Fe and Co too low in energy beside many of their compounds, so one that has been made can seem unstable, most of all where that element is among its competing phases.", "r²SCAN can give a metal moments that are too large, or that the real one lacks, and can choose the wrong order."], "values": {"anisotropy_constant_MJ_per_m3": 2.31, "anisotropy_energy_meV_per_magnetic_atom": 0.51, "easy_axis": "c", "direction_is_clear_of_the_k_point_error": true, "orbital_moments_μB": {"spins along c": {"Fe1": 0.068, "Fe2": 0.076, "Pt1": 0.081, "Pt2": 0.081, "Pt3": 0.037}, "spins along a": {"Fe1": 0.074, "Fe2": 0.061, "Pt1": 0.086, "Pt2": 0.088, "Pt3": 0.036}}}, "structure": {"cell": {"a": 2.758, "c": 18.483}, "sites": [["Fe", "2g", 0, 0, 0.0998], ["Fe", "2g", 0, 0, 0.2989], ["Pt", "1c", 0.5, 0.5, 0], ["Pt", "2h", 0.5, 0.5, 0.1996], ["Pt", "2h", 0.5, 0.5, 0.4016], ["Ga", "1b", 0, 0, 0.5]], "relaxed_in": "r²SCAN", "starting_structure": "a calculated one from the Alexandria database"}, "ground_state": {"method": "r²SCAN", "program": "dft", "energy_above_hull_meV_per_atom": 30, "magnetic_order": "antiferromagnetic"}, "notes_on_the_results": {"notes": ["Spin–orbit coupling is added to the collinear state by second variation. In r²SCAN the spin moments within atomic spheres are Fe1 ±3.31, Fe2 ±3.31, Pt1 ±0.42, Pt2 ±0.43, Pt3 ±0.21 μB. The magnetic atoms are taken to be those of Fe1 and Fe2.", "The easy axis is c. Spins at right angles to it, along a, cost 0.51 meV per magnetic atom more, so K = 2.31 MJ/m³, to within about 0.02 from the k-points and how they are summed.", "In meV per magnetic atom, the energy along a less that along c is made of +0.71 from spin–orbit coupling in second variation with smearing, −0.01 from removing the smearing and −0.19 from the dipolar fields between the atoms (without a sample's shape). Half the change in each element's spin–orbit energy is Fe −0.20, Pt +0.84, Ga +0.01. That splits what two elements cause together equally between them, and would add up to the first part if second order were exact.", "Orbital moments are means over a site's atoms, projected on orthogonalised (Löwdin) atomic orbitals, in second variation, and positive where parallel to the atom's spin.", "The dipolar part is summed over the spin density of the run without spin–orbit coupling. It leaves out each atom's field on itself, taking an atom to be all the points that lie nearest to it.", "In its projected form, r²SCAN sees the spin density only along the direction that is being tested, so a tilt of the spins away from that direction has no exchange field.", "The finest k-mesh has 5,292 points. The directions' energies are summed on it by tetrahedra, which have no smearing but converge more slowly with the k-mesh. The density, the spin and orbital moments and the elements' shares have a Gaussian smearing of 0.1 eV. The PAW data and the cutoff, of 627 eV, are the defaults of the DFT code."]}, "run_times": {"this_property": ["r²SCAN single point (20 atoms, 196 k-points, spin-polarised): 45 s on 8 vCPUs (Intel Xeon).", "NumPy and SciPy, dipolar sum over the spin density: 11 s on 8 vCPUs (Intel Xeon).", "r²SCAN single point with force-theorem magnetic anisotropy, continued from the converged state, 3 runs (20 atoms, 196 k-points, spin-polarised): from 3.1 min to 19 min (5,292-point k-mesh for the non-self-consistent bands) on 8 vCPUs (Intel Xeon), summing to 34 min.", "Together these used 4.7 vCPU-hours."]}}